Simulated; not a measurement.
{"material": "amorphous Y₆₅Zr₃₅ oxide", "family": "amorphous high-κ oxides", "design": {"base": "Zr", "second": "Y", "second_percent": 65, "third": null, "third_percent": 0, "fourth": null, "fourth_percent": 0, "nitrogen": 0}, "nominal_atomic_percent": {"O": 62.62, "Y": 24.3, "Zr": 13.08}, "method": "One cell of this glass, which learned potentials quenched from the melt and DFT then relaxed. One cell's values scatter about the glass's. Springs kept the hot anions from pairing. So fast a quench leaves more disorder than a real glass has, and the composition may really crystallise or unmix. VASP then calculated the cells in r²SCAN+rVV10 at one k-point, without spin. A cell counts as relaxed if no force is over 0.15 eV/Å. A learned potential proposes how the ions follow a strain or a field, and directions in which it slides are pinned. That can leave one cell's modulus a fifth too high. The moduli are Voigt's averages, an upper bound. Neighbours are counted within 1.32 times the cation's usual distance to its three nearest anions, and their means are over the cations. The mean bond length averages each kind of bond's median. The formation energy is from the elements' crystals and molecules, whose runs had their own cutoff and k-meshes, with no correction. The electrons' responses are plain r²SCAN's. The spectrum is of independent electrons on a finer mesh, with the empty bands raised by HSE06's shift. Tauc's line is fitted where α is 30,000 to 200,000 per cm, and no gap is given where it ends well below the cells' lowest transitions. The index is at 633 nm, from ε∞ in a finite field, with that spectrum's dispersion.", "check_against_measurements": {"summary": "Against measurements on dense films and bulk glasses of oxides and oxynitrides, this method's mean error, and its root-mean-square error in a change, were: density 1% low and 5% (45 cases); Young's modulus 18% low and 21% (29 cases); index 1% high and 3% (34 cases); dielectric constant κ 3% low and 37% (76 cases); Tauc gap 13% low and 23% (31 cases, and 1 with no value). Over amorphous materials of all sorts, they were 1% high and 2% for 50 bond lengths, and 1% high and 13% for 53 coordination numbers. No formation energy or thermal conductivity was compared.", "properties": {"density": {"bar": "met", "least_change_taken_as_resolved": "12%"}, "Young's modulus": {"bar": "missed, with an error in a change of 21% (23% among films), against a bar of 11% and 64% for predicting no change", "least_change_taken_as_resolved": "26%"}, "refractive index": {"bar": "missed, with an error in a change of 4.1% among films, against a bar of 3.5% and 19% for predicting no change", "least_change_taken_as_resolved": "7%"}, "dielectric constant κ": {"bar": "missed, with an error in a change of 37% (45% among films), against a bar of 15% and 90% for predicting no change", "least_change_taken_as_resolved": "57%"}, "Tauc gap": {"bar": "missed, with an error in a change of 23%, against a bar of 9% and 39% for predicting no change", "least_change_taken_as_resolved": "26%"}, "mean bond length": {"bar": "missed, with an error in a change of 2.7% among films, against a bar of 2% and 22% for predicting no change", "least_change_taken_as_resolved": "4%"}, "mean coordination number": {"bar": "missed, with an error in a change of 13% (15% among films), against a bar of 10% and 69% for predicting no change", "least_change_taken_as_resolved": "17%"}}}, "known_limit": "In the comparison with measurements, five of nine films with much La or Zr had a calculated κ of 1.6 to 1.8 times the measured one, though two of LaLuO₃ had a third too little. So a rise in κ that comes from adding either may not be real.", "atoms_in_the_cell": {"O": 62, "Y": 24, "Zr": 13}, "density_g_per_cm3": 5.214, "youngs_modulus_gpa": 108.243, "mean_coordination": 6.351, "mean_bond_length_angstrom": 2.234, "formation_energy_ev_per_atom": -3.772, "static_dielectric_constant": 21.66, "refractive_index": 2.047, "tauc_gap_ev": 5.326, "bulk_modulus_gpa": 103.622, "shear_modulus_gpa": 40.819, "electronic_dielectric_constant": 4.061, "hse06_gap_between_levels_at_gamma_ev": 5.017, "failures": [], "structure_from_the_learned_potential": {"cubic_cell_side_angstrom": 11.125, "positions_angstrom": {"O": [[6.578, 3.637, 7.719], [1.402, 7.075, 10.823], [4.766, 9.592, 7.218], [4.523, 6.727, 3.097], [4.666, 6.963, 6.559], [6.441, 8.566, 4.908], [9.544, 3.522, 7.398], [8.346, 8.095, 2.898], [1.057, 3.625, 8.476], [7.327, 10.891, 0.078], [4.884, 1.533, 10.094], [2.933, 1.154, 4.764], [6.653, 2.016, 1.366], [7.082, 6.481, 7.673], [9.055, 2.796, 2.382], [3.703, 7.506, 0.811], [0.071, 5.007, 2.978], [1.007, 2.941, 5.599], [9.91, 0.496, 5.317], [4.562, 9.991, 10.312], [0.654, 9.585, 0.384], [8.792, 10.654, 2.345], [1.997, 6.877, 5.424], [10.448, 8.332, 4.373], [9.898, 6.047, 5.752], [0.867, 9.16, 6.662], [8.448, 9.023, 6.726], [6.81, 0.327, 5.543], [3.304, 4.811, 0.392], [1.049, 2.058, 2.977], [8.84, 8.74, 11.041], [8.61, 2.41, 10.466], [0.811, 10.551, 3.44], [6.487, 7.49, 0.722], [0.708, 3.889, 0.242], [3.85, 3.927, 6.227], [1.711, 7.951, 2.795], [10.638, 1.429, 0.74], [9.575, 6.661, 9.365], [1.536, 1.106, 9.778], [0.946, 6.463, 7.881], [10.513, 7.126, 1.53], [3.292, 1.752, 1.474], [3.636, 3.811, 8.915], [3.136, 10.202, 1.267], [6.773, 9.024, 8.862], [2.781, 4.501, 3.249], [10.513, 9.186, 8.967], [6.113, 5.214, 10.137], [3.297, 9.339, 4.729], [2.263, 9.428, 8.959], [4.47, 1.114, 7.225], [3.643, 6.763, 9.064], [10.066, 0.671, 8.51], [7.118, 0.779, 8.486], [7.758, 2.914, 5.264], [1.371, 0.613, 6.848], [6.079, 5.068, 5.012], [5.15, 2.401, 3.811], [5.789, 9.947, 2.355], [6.167, 4.986, 1.961], [8.346, 5.335, 3.712]], "Y": [[3.802, 5.664, 4.869], [1.39, 0.371, 1.401], [5.083, 0.381, 0.888], [7.056, 3.427, 3.146], [8.013, 4.853, 6.248], [2.985, 2.717, 10.611], [5.667, 2.662, 5.963], [3.928, 8.723, 2.716], [7.483, 7.049, 9.824], [1.984, 5.422, 9.501], [0.196, 4.614, 6.695], [6.642, 2.856, 9.749], [10.537, 9.22, 2.272], [5.022, 5.297, 8.024], [8.657, 1.562, 6.757], [6.621, 6.685, 3.5], [10.299, 7.81, 7.158], [8.239, 9.983, 4.715], [1.786, 6.03, 1.74], [4.651, 10.878, 5.399], [10.695, 2.489, 9.66], [2.606, 2.448, 7.249], [2.826, 7.929, 7.384], [8.521, 10.299, 9.283]], "Zr": [[5.03, 5.877, 0.666], [10.662, 7.806, 10.586], [10.946, 3.255, 1.962], [3.218, 2.596, 3.35], [1.394, 8.646, 4.683], [5.307, 10.946, 8.708], [0.707, 1.036, 4.938], [6.368, 8.243, 6.894], [0.774, 10.692, 8.414], [8.499, 1.267, 1.071], [2.805, 8.903, 10.829], [9.912, 6.451, 3.565], [7.408, 9.194, 1.37]]}}, "structure_relaxed_by_dft": {"cubic_cell_side_angstrom": 11.115, "positions_angstrom": {"O": [[6.574, 3.633, 7.731], [1.403, 7.078, 10.799], [4.761, 9.598, 7.203], [4.548, 6.696, 3.041], [4.657, 6.967, 6.54], [6.549, 8.481, 4.931], [9.558, 3.512, 7.382], [8.378, 8.053, 2.862], [1.05, 3.668, 8.438], [7.323, 10.863, 0.061], [4.863, 1.529, 10.096], [2.906, 1.099, 4.711], [6.647, 2.012, 1.326], [7.072, 6.467, 7.674], [9.044, 2.757, 2.373], [3.683, 7.508, 0.81], [0.064, 4.984, 2.982], [1.035, 2.947, 5.566], [9.889, 0.495, 5.32], [4.552, 9.984, 10.331], [0.663, 9.573, 0.392], [8.797, 10.636, 2.326], [1.972, 6.859, 5.409], [10.43, 8.336, 4.405], [9.875, 6.055, 5.761], [0.878, 9.19, 6.643], [8.455, 9.122, 6.839], [6.798, 0.317, 5.533], [3.297, 4.817, 0.386], [1.023, 2.061, 2.97], [8.827, 8.702, 11.02], [8.597, 2.451, 10.432], [0.804, 10.533, 3.443], [6.466, 7.493, 0.742], [0.701, 3.906, 0.224], [3.824, 3.949, 6.233], [1.698, 7.952, 2.783], [10.633, 1.433, 0.702], [9.561, 6.627, 9.35], [1.547, 1.152, 9.699], [0.95, 6.498, 7.865], [10.534, 7.083, 1.522], [3.28, 1.759, 1.488], [3.633, 3.805, 8.918], [3.136, 10.207, 1.29], [6.719, 8.961, 8.894], [2.775, 4.515, 3.234], [10.542, 9.159, 8.963], [6.08, 5.202, 10.152], [3.324, 9.291, 4.731], [2.29, 9.459, 8.943], [4.457, 1.129, 7.214], [3.644, 6.774, 9.045], [10.051, 0.661, 8.508], [7.102, 0.743, 8.476], [7.745, 2.903, 5.275], [1.366, 0.64, 6.832], [6.066, 5.047, 5.02], [5.123, 2.387, 3.818], [5.795, 9.941, 2.393], [6.204, 4.964, 1.963], [8.358, 5.295, 3.722]], "Y": [[3.804, 5.67, 4.852], [1.38, 0.366, 1.425], [5.079, 0.383, 0.905], [7.054, 3.39, 3.145], [8.014, 4.842, 6.271], [2.971, 2.72, 10.62], [5.656, 2.678, 5.967], [3.936, 8.713, 2.7], [7.468, 7.001, 9.844], [1.984, 5.431, 9.486], [0.228, 4.638, 6.646], [6.604, 2.884, 9.788], [10.526, 9.185, 2.269], [5.01, 5.294, 8.015], [8.63, 1.548, 6.777], [6.647, 6.654, 3.502], [10.307, 7.826, 7.134], [8.254, 9.984, 4.731], [1.75, 6.024, 1.728], [4.636, 10.89, 5.38], [10.666, 2.522, 9.609], [2.597, 2.453, 7.28], [2.831, 7.949, 7.371], [8.508, 10.217, 9.195]], "Zr": [[5.012, 5.885, 0.721], [10.64, 7.781, 10.565], [10.915, 3.254, 1.938], [3.189, 2.601, 3.36], [1.401, 8.643, 4.675], [5.283, 10.943, 8.718], [0.697, 1.035, 4.928], [6.352, 8.234, 6.915], [0.779, 10.699, 8.395], [8.506, 1.256, 1.025], [2.781, 8.906, 10.824], [9.905, 6.438, 3.572], [7.408, 9.194, 1.367]]}}, "run_times": ["melt and quench on the learned potential PET-MAD-S 1.6 (with VASP's single points, to correct its pressure), 6 runs (99 atoms): 5,133 to 18,135 s each on 4 vCPUs (AMD EPYC, Intel Xeon).", "r²SCAN+rVV10 relaxation in VASP, 6 runs (99 atoms): 388 to 713 s each on 16 vCPUs (AMD EPYC, Intel Xeon).", "r²SCAN response to a field in VASP, 4 runs (99 atoms): 1,704 to 3,500 s each on 16 vCPUs (AMD EPYC, Intel Xeon).", "r²SCAN+rVV10 force constants in VASP, 4 runs (99 atoms): 581 to 774 s each on 16 vCPUs (AMD EPYC, Intel Xeon).", "r²SCAN+rVV10 elastic constants in VASP, 6 runs (99 atoms): 817 to 1,104 s each on 16 vCPUs (AMD EPYC, Intel Xeon).", "HSE06 levels in VASP, 4 runs (99 atoms): 223 to 623 s each on 16 vCPUs (AMD EPYC, Intel Xeon).", "r²SCAN optical spectrum in VASP, 4 runs (99 atoms): 487 to 1,360 s each on 16 vCPUs (AMD EPYC, Intel Xeon)."]}